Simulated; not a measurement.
{"material": "amorphous SiO₂/largely crystalline HfO₂ with an oxide layer of 75% Sc and 25% V", "family": "dipole layers between amorphous silica and largely crystalline hafnia", "design": {"dopant": "V", "codopant": "Sc", "share": 75}, "added_cations_1e14_per_cm2": {"Sc": 5.44, "V": 1.81}, "method": "Learned potentials made this structure. NEP89 quenched the two films, and PET-MAD relaxed them, and then, with every mass set to 25 u, melted the middle of the stack at 5000 K, held it at 3200 K for 4.5 ps, cooled it to 1400 K in 9 ps and then to 100 K, and relaxed it. r²SCAN at 500 eV (PAW, Γ point, dipole correction) then relaxed it for up to 12 steps, towards 0.12 eV/Å. Atoms tagged 0 stayed where the potentials put them, and those tagged 2 moved as one body. The undoped stacks' and crystalline oxides' values were calculated beforehand in the DFT code, with the same PAW files. A threshold shift is the vacuum step of a blank, which is the same stack with a layer of HfO₂, less this stack's.", "check_against_measurements": "This method missed its check: for six elements, differences between mean shifts were 0.32 V off, where 0.25 was allowed and predicting no change gives 0.44. That supports a large change's direction, and not its size. The other quantities are unchecked. Measured with Sc alone, in other stacks: −0.05 V for a whole film of its oxide, with fixed charge taken out (Adachi et al., ECS Transactions 11(4), 157, 2007). No measured shift was compared for V.", "limits": "There is no silicon channel, gate metal or fixed charge, and the layer was put at the interface by hand. The potentials have no explicit long-range electrostatics. PET-MAD's energies favour large dipoles more than r²SCAN's do, so it probably exaggerates differences between layers. The slab's free faces can set its gap. The melt's height is fixed by an assumed volume for each oxide, which the added thickness mostly repeats.", "note": "This is one small glass. Its step scatters from glass to glass by 0.6 to 1.2 V, depending on the layer, so only the mean of many is a prediction. A state's shares are as the DFT code divides it among the atoms, and another division would give other shares.", "zero_of_the_shifts": "The blank only adds HfO₂ to HfO₂, which should shift nothing, yet its vacuum step lies 0.26 ± 0.05 V from that of the stack with no layer, for an unknown cause. So the zero of these shifts is unsure by about that much, and those from the blank were mostly more negative than the measured ones. This layer's mean shift is negative from the blank and positive from the stack with no layer, so the calculation doesn't show which way it moves a threshold.", "threshold_shift_of_all_cells_V": {"mean": -0.195, "standard_error": 0.083, "cells": 126, "mean_from_the_stack_with_no_layer": 0.074}, "r2SCAN": {"vacuum_step_hafnia_less_silica_eV": -1.538, "slab_gap_eV": 3.055, "highest_filled_state_shares": {"O": 0.92, "Si": 0.01, "Hf": 0.04, "Sc": 0.03, "V": 0.0}, "lowest_empty_state_shares": {"O": 0.28, "Si": 0.0, "Hf": 0.03, "Sc": 0.03, "V": 0.65}, "threshold_shift_V": -0.152, "largest_force_left_eV_per_angstrom": 0.111, "dopants": {"Sc": {"effective_coordination_number": 4.81, "oxygen_bond_angstrom": 2.069, "share_of_its_oxygens_on_Si": 0.23, "share_of_its_oxygens_on_Hf": 0.74}, "V": {"effective_coordination_number": 3.76, "oxygen_bond_angstrom": 1.698, "share_of_its_oxygens_on_Si": 0.25, "share_of_its_oxygens_on_Hf": 0.38}}, "Si_O_Si_bridges": 44, "oxygens_on_one_Si": 8, "O_O_bonds": 0}, "structure_from_the_learned_potentials": {"cell_angstrom": [10.5, 10.5, 29.0], "elements": "O O O O O O O O O Si O O Si Si O Si Si Si O O O O O O O Si O O O O O Si O O O O O O O O O O Si Si Si O Si O O O Si O O O Si Si O O Si Si Si O Si O Si Si O O Si O Si Si O Hf O O O O O O O Hf Hf O O O Hf Hf O Hf O O O Hf Hf O Hf O O O Hf O O O O O O Hf O O O O Hf O O Hf O Hf Hf O O O O Hf O Hf O O O O O Hf O Hf Hf O Hf Hf O Hf O Hf O O Sc O O O O O V O Sc O Sc O O O O O Sc O Sc O V Sc", "tags": "1001000100101011101011011101100011011110001100100000001011101111101100002221211212211121211222111111121212112122211111221221121112222212212221221111111111111111111111", "positions_angstrom": [[2.456, 2.689, 10.211], [7.977, 2.748, 6.838], [0.426, 9.484, 7.42], [3.14, 9.718, 12.499], [2.584, 2.646, 5.71], [4.185, 0.449, 6.171], [9.515, 9.741, 5.233], [1.571, 5.788, 9.799], [2.039, 4.202, 7.736], [7.746, 1.691, 8.033], [0.438, 9.365, 12.047], [6.371, 1.012, 7.576], [2.48, 1.236, 9.463], [0.568, 9.525, 5.794], [5.886, 5.503, 13.21], [5.297, 5.09, 9.688], [1.596, 6.134, 11.363], [9.56, 9.828, 8.208], [6.493, 10.469, 10.358], [1.297, 8.131, 5.296], [8.681, 6.232, 9.984], [3.99, 0.669, 9.692], [8.597, 4.931, 5.596], [0.085, 6.469, 11.837], [7.579, 2.161, 9.572], [3.232, 3.486, 11.391], [0.085, 3.268, 6.208], [7.808, 7.108, 12.226], [5.809, 6.274, 10.674], [8.351, 9.051, 7.452], [9.152, 0.88, 8.038], [5.559, 10.349, 6.829], [3.306, 2.711, 12.811], [8.695, 4.654, 12.061], [2.138, 6.81, 7.472], [1.233, 0.459, 10.165], [9.774, 9.256, 9.689], [7.313, 1.949, 12.217], [2.223, 4.724, 12.02], [9.245, 4.48, 8.18], [2.243, 1.184, 7.862], [7.773, 6.522, 7.547], [8.986, 6.137, 11.567], [3.871, 8.39, 11.831], [9.147, 3.828, 6.672], [1.614, 5.299, 5.413], [6.434, 5.039, 14.658], [8.038, 7.598, 5.211], [1.598, 0.23, 5.46], [6.657, 4.666, 8.807], [1.607, 3.85, 6.218], [4.051, 5.562, 8.73], [10.165, 6.702, 6.576], [6.602, 9.758, 5.69], [7.568, 1.152, 10.864], [1.216, 6.734, 6.137], [4.631, 0.286, 18.17], [5.187, 7.901, 12.641], [5.101, 9.97, 9.594], [2.69, 1.112, 6.293], [6.218, 6.714, 12.186], [2.698, 7.275, 11.659], [10.417, 10.24, 10.802], [4.41, 8.748, 10.372], [1.596, 9.49, 13.172], [8.066, 5.465, 8.728], [4.625, 3.988, 10.716], [9.156, 0.702, 11.144], [8.619, 6.443, 6.174], [5.19, 9.317, 8.061], [2.451, 5.576, 8.484], [8.099, 9.102, 5.84], [5.582, 3.89, 21.972], [4.113, 7.391, 23.359], [2.817, 2.144, 23.734], [9.29, 9.842, 18.616], [5.259, 9.14, 23.785], [7.252, 5.61, 20.183], [1.723, 7.313, 17.857], [8.112, 3.892, 21.782], [9.84, 7.524, 14.402], [6.699, 5.64, 22.263], [1.448, 2.143, 22.26], [10.22, 1.555, 16.795], [9.903, 7.241, 19.245], [1.656, 5.702, 20.084], [1.45, 9.142, 22.257], [1.812, 3.751, 14.133], [0.011, 2.14, 23.786], [3.192, 0.362, 19.624], [9.95, 6.484, 16.706], [2.818, 9.145, 23.732], [2.816, 5.646, 23.733], [4.113, 0.39, 23.362], [7.989, 3.757, 19.637], [1.636, 2.213, 20.141], [3.107, 3.874, 19.587], [7.983, 0.944, 14.986], [9.321, 1.999, 19.71], [2.41, 2.314, 15.358], [1.594, 0.535, 16.065], [2.863, 7.392, 21.775], [1.7, 9.097, 20.074], [5.258, 5.64, 23.785], [7.294, 0.688, 17.782], [8.067, 5.643, 23.739], [4.253, 3.828, 17.902], [5.397, 5.54, 17.831], [0.332, 3.893, 21.973], [6.986, 9.153, 20.04], [0.334, 7.393, 21.972], [0.011, 9.142, 23.785], [9.364, 7.392, 23.365], [1.391, 0.387, 13.939], [6.78, 3.96, 18.108], [3.113, 7.339, 19.56], [1.728, 5.418, 15.121], [8.846, 0.007, 16.608], [4.112, 3.89, 23.363], [8.113, 0.392, 21.78], [5.553, 1.928, 15.962], [8.069, 2.144, 23.74], [8.114, 7.391, 21.781], [0.392, 2.381, 18.535], [6.843, 7.171, 18.07], [6.7, 2.142, 22.265], [1.705, 0.545, 18.174], [5.506, 0.774, 13.649], [4.245, 5.623, 19.702], [2.862, 0.392, 21.776], [5.585, 0.392, 21.973], [9.365, 0.391, 23.363], [0.334, 0.392, 21.969], [1.448, 5.644, 22.259], [0.489, 5.71, 18.388], [5.259, 2.141, 23.789], [6.701, 9.142, 22.262], [7.999, 0.471, 19.663], [5.587, 7.391, 21.972], [9.363, 3.891, 23.366], [8.068, 9.144, 23.738], [7.997, 7.389, 19.637], [2.86, 3.892, 21.778], [0.01, 5.642, 23.787], [1.18, 7.229, 15.566], [0.045, 3.182, 13.755], [9.642, 4.228, 18.625], [7.77, 5.904, 14.994], [1.609, 3.96, 18.124], [8.082, 8.681, 16.076], [8.796, 7.178, 15.588], [0.284, 9.439, 16.411], [3.564, 0.937, 14.067], [5.405, 5.267, 15.843], [8.708, 3.105, 13.125], [1.836, 8.226, 14.086], [4.222, 9.014, 19.879], [4.146, 2.15, 19.802], [4.324, 7.383, 17.862], [6.79, 2.11, 20.087], [5.47, 2.182, 18.131], [7.022, 3.51, 14.393], [5.461, 8.961, 18.3], [3.322, 10.313, 15.648], [6.487, 1.715, 14.627], [0.549, 8.95, 18.456]]}, "structure_after_r2SCAN": {"cell_angstrom": [10.5, 10.5, 29.0], "elements": "O O O O O O O O O Si O O Si Si O Si Si Si O O O O O O O Si O O O O O Si O O O O O O O O O O Si Si Si O Si O O O Si O O O Si Si O O Si Si Si O Si O Si Si O O Si O Si Si O Hf O O O O O O O Hf Hf O O O Hf Hf O Hf O O O Hf Hf O Hf O O O Hf O O O O O O Hf O O O O Hf O O Hf O Hf Hf O O O O Hf O Hf O O O O O Hf O Hf Hf O Hf Hf O Hf O Hf O O Sc O O O O O V O Sc O Sc O O O O O Sc O Sc O V Sc", "tags": "1001000100101011101011011101100011011110001100100000001011101111101100002221211212211121211222111111121212112122211111221221121112222212212221221111111111111111111111", "positions_angstrom": [[2.416, 2.599, 10.213], [7.977, 2.748, 6.838], [0.426, 9.484, 7.42], [3.076, 9.511, 12.544], [2.584, 2.646, 5.71], [4.185, 0.449, 6.171], [9.515, 9.741, 5.233], [1.559, 5.716, 9.8], [2.039, 4.202, 7.736], [7.746, 1.691, 8.033], [0.4, 9.192, 11.992], [6.371, 1.012, 7.576], [2.46, 1.156, 9.464], [0.568, 9.525, 5.794], [5.813, 5.344, 13.282], [5.279, 5.034, 9.692], [1.578, 5.991, 11.376], [9.56, 9.828, 8.208], [6.491, 10.375, 10.328], [1.297, 8.131, 5.296], [8.652, 6.188, 10.022], [3.96, 0.576, 9.718], [8.597, 4.931, 5.596], [0.064, 6.292, 11.856], [7.57, 2.108, 9.59], [3.21, 3.365, 11.392], [0.085, 3.268, 6.208], [7.78, 6.921, 12.32], [5.777, 6.162, 10.743], [8.351, 9.051, 7.452], [9.152, 0.88, 8.038], [5.559, 10.349, 6.829], [3.277, 2.539, 12.792], [8.644, 4.489, 12.037], [2.138, 6.81, 7.472], [1.227, 0.352, 10.16], [9.738, 9.201, 9.666], [7.249, 1.777, 12.22], [2.19, 4.578, 12.032], [9.245, 4.48, 8.18], [2.243, 1.184, 7.862], [7.773, 6.522, 7.547], [8.955, 5.988, 11.6], [3.867, 8.236, 11.848], [9.147, 3.828, 6.672], [1.614, 5.299, 5.413], [6.354, 4.758, 14.692], [8.038, 7.598, 5.211], [1.598, 0.23, 5.46], [6.657, 4.666, 8.807], [1.607, 3.85, 6.218], [4.051, 5.562, 8.73], [10.165, 6.702, 6.576], [6.602, 9.758, 5.69], [7.559, 1.048, 10.844], [1.216, 6.734, 6.137], [4.562, -0.147, 18.202], [5.172, 7.766, 12.689], [5.082, 9.891, 9.611], [2.69, 1.112, 6.293], [6.185, 6.553, 12.264], [2.716, 7.104, 11.657], [10.405, 10.143, 10.795], [4.417, 8.66, 10.405], [1.513, 9.234, 13.166], [8.066, 5.465, 8.728], [4.58, 3.904, 10.689], [9.161, 0.633, 11.143], [8.619, 6.443, 6.174], [5.19, 9.317, 8.061], [2.451, 5.576, 8.484], [8.099, 9.102, 5.84], [5.513, 3.456, 21.996], [4.043, 6.957, 23.383], [2.748, 1.71, 23.758], [9.243, 9.45, 18.637], [5.19, 8.706, 23.809], [7.174, 5.186, 20.196], [1.686, 6.92, 17.878], [8.042, 3.458, 21.806], [9.775, 7.18, 14.412], [6.63, 5.206, 22.286], [1.379, 1.709, 22.283], [10.153, 1.188, 16.824], [9.852, 6.815, 19.25], [1.589, 5.28, 20.093], [1.38, 8.708, 22.281], [1.761, 3.495, 14.127], [-0.059, 1.706, 23.81], [3.123, -0.066, 19.65], [9.928, 6.149, 16.714], [2.748, 8.711, 23.756], [2.746, 5.212, 23.757], [4.043, -0.044, 23.386], [7.935, 3.335, 19.665], [1.567, 1.788, 20.167], [3.047, 3.451, 19.612], [7.925, 0.629, 15.021], [9.248, 1.586, 19.732], [2.323, 2.016, 15.321], [1.537, 0.218, 16.07], [2.793, 6.958, 21.798], [1.636, 8.686, 20.088], [5.188, 5.206, 23.808], [7.223, 0.269, 17.812], [7.997, 5.209, 23.762], [4.214, 3.412, 17.953], [5.362, 5.122, 17.9], [0.263, 3.459, 21.996], [6.93, 8.721, 20.06], [0.264, 6.959, 21.996], [-0.059, 8.708, 23.809], [9.294, 6.958, 23.388], [1.274, 0.103, 13.972], [6.748, 3.531, 18.13], [3.057, 6.922, 19.587], [1.68, 5.124, 15.174], [8.777, -0.342, 16.623], [4.042, 3.456, 23.386], [8.043, -0.042, 21.804], [5.538, 1.62, 16.014], [7.999, 1.71, 23.763], [8.044, 6.957, 21.804], [0.327, 1.981, 18.574], [6.824, 6.749, 18.084], [6.63, 1.708, 22.288], [1.66, 0.155, 18.183], [5.437, 0.57, 13.644], [4.19, 5.201, 19.75], [2.793, -0.042, 21.8], [5.515, -0.042, 21.996], [9.296, -0.043, 23.387], [0.264, -0.042, 21.992], [1.378, 5.21, 22.282], [0.457, 5.297, 18.372], [5.19, 1.707, 23.813], [6.631, 8.708, 22.286], [7.943, 0.046, 19.688], [5.517, 6.957, 21.995], [9.293, 3.457, 23.39], [7.999, 8.71, 23.761], [7.953, 6.96, 19.662], [2.79, 3.458, 21.802], [-0.06, 5.208, 23.811], [1.139, 6.94, 15.574], [-0.017, 2.967, 13.745], [9.603, 3.835, 18.695], [7.717, 5.567, 15.062], [1.562, 3.534, 18.132], [8.026, 8.33, 16.103], [8.751, 6.839, 15.62], [0.252, 9.072, 16.416], [3.484, 0.697, 14.053], [5.337, 4.906, 15.9], [8.646, 2.927, 13.1], [1.712, 7.932, 14.033], [4.168, 8.589, 19.928], [4.077, 1.722, 19.836], [4.286, 6.962, 17.914], [6.722, 1.683, 20.108], [5.418, 1.754, 18.186], [6.918, 3.237, 14.376], [5.421, 8.546, 18.351], [3.271, 10.039, 15.611], [6.443, 1.438, 14.662], [0.493, 8.548, 18.452]]}, "run_times": ["melt and quench of 2 cells with the learned potential PET-MAD, 64 runs (166 atoms): 2,687 to 6,491 s each on 4 vCPUs (AMD EPYC, Intel Xeon).", "r²SCAN relaxation, 128 runs (166 atoms): 112 to 1,077 s each on 16 vCPUs (AMD EPYC, Intel Xeon).", "HSE06 single point, 4 runs (166 atoms): 555 to 1,062 s each on 16 vCPUs (AMD EPYC, Intel Xeon)."]}